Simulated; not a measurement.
{"formula": "CdZn3O4", "space_group": "Pmn2_1", "property": "Bader charges", "method": {"name": "r²SCAN, with Bader's analysis of the density", "program": "our DFT code", "known_error": "In our tests on over 100 crystals, our DFT code's and VASP's mean charges of an element differed by 0.01 e in the median, and by about 0.3 e at most, in perchlorates, where our DFT code's match a calculation with all the electrons."}, "notes": ["A Bader charge is not an oxidation state: in a salt it's usually smaller, and in an alloy it also counts how the atoms share the space.", "Our own script averages the atoms' charges, and gives any maximum of the density on a bond between two like atoms of a non-metal or metalloid to those atoms.", "The remaining notes are on the crystal's structure and ground state.", "The gap of an oxide of Zn, Cd, In or tetravalent Sn in r²SCAN is often half the real one."], "caution": "The crystal's structure or ground state is in some doubt; see the notes after the results.", "structure": {"cell": {"a": 6.656, "b": 5.757, "c": 5.339}, "sites": [["Cd", "2a", 0, 0.1636, 0], ["Zn", "2a", 0, 0.8225, 0.4986], ["Zn", "4b", 0.2485, 0.3361, 0.5005], ["O", "2a", 0, 0.1584, 0.5831], ["O", "2a", 0, 0.8025, 0.1291], ["O", "4b", 0.2325, 0.6544, 0.632]], "relaxed_in": "r²SCAN", "starting_structure": "a calculated one from the Alexandria database"}, "values": {"mean_charges_e": {"Cd": 1.22, "Zn": 1.28, "O": -1.27}, "mean_basin_volumes_Å3": {"Cd": 16.4, "Zn": 10.7, "O": 13.5}}, "ground_state": {"method": "r²SCAN", "program": "our DFT code", "energy_above_hull_meV_per_atom": 25, "magnetic_order": "none"}, "notes_on_the_results": {"notes": ["The remaining notes are on the crystal's structure and ground state.", "Learned potentials relaxed some other structures of this formula and put them higher, and DFT didn't calculate them, so one may still be lower."]}, "run_times": {"this_property": ["Our DFT code, r²SCAN single point with Bader charges (16 atoms, 200 k-points): 42 s on 4 vCPUs (AMD EPYC)."]}}